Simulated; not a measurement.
{"formula": "RhAs", "space_group": "Pnma", "property": "shifts of the vibrations at Γ with pressure", "method": {"name": "harmonic modes at Γ, from force constants by perturbation theory in r²SCAN, in cells with 2% less and more volume, with the shape and atoms relaxed", "program": "The DFT code, with our own scripts for the modes and their slopes", "known_error": "In our only test on a metal, Sb, the slope was nearly twice the measured one, while in 14 insulators without moments, half of 62 measured slopes, all under 10 cm⁻¹ per GPa, were met within 0.4."}, "notes": ["A Grüneisen parameter is −d ln ν/d ln V, and a slope is that times the frequency over the bulk modulus, both at zero pressure and 0 K.", "In our tests, two codes' Grüneisen parameters differed by up to 0.15 for lines above 170 cm⁻¹, and mostly by up to 0.4 for those from 90 to 150, and none under 90 was compared. For a line near 90 cm⁻¹ that pressure softens fast, they were −5.9 and −4.4.", "In our tests on 20 non-magnetic metals in r²SCAN, 1.5 times the k-points along each axis changed the highest line's Grüneisen parameter by 3% or less in 18, and by 10 and 14% in the other two.", "The k-points can move a metal's low modes far: in our tests a denser mesh raised one by half in one metal, and made a large imaginary one real in another."], "caution": "Some of these results are doubtful; see the notes after them.", "values": {"highest_mode_slope_cm-1_per_GPa": 2.1, "highest_mode_gruneisen_parameter": 1.39, "least_gruneisen_parameter_of_modes_from_50_cm-1": 0.9, "modes": [{"frequency_cm-1": 84, "symmetry": "Au", "allowed_in": "neither Raman nor infrared", "gruneisen_parameter": 3.7, "slope_cm-1_per_GPa": 1.8, "kinetic_energy_and_motion": "Rh 94%"}, {"frequency_cm-1": 96, "symmetry": "B1g", "allowed_in": "Raman", "gruneisen_parameter": 0.9, "slope_cm-1_per_GPa": 0.5, "kinetic_energy_and_motion": "Rh 68%, As 32%"}, {"frequency_cm-1": 97, "symmetry": "Ag", "allowed_in": "Raman", "gruneisen_parameter": 3.3, "slope_cm-1_per_GPa": 1.9, "kinetic_energy_and_motion": "Rh 94%"}, {"frequency_cm-1": 102, "symmetry": "B3u", "allowed_in": "infrared", "gruneisen_parameter": 3.3, "slope_cm-1_per_GPa": 1.9, "kinetic_energy_and_motion": "Rh 82%, As 18%"}, {"frequency_cm-1": 103, "symmetry": "B3g", "allowed_in": "Raman", "gruneisen_parameter": 4.3, "slope_cm-1_per_GPa": 2.6, "kinetic_energy_and_motion": "Rh 83%, As 17%"}, {"frequency_cm-1": 129, "symmetry": "B1u", "allowed_in": "infrared", "gruneisen_parameter": 3.4, "slope_cm-1_per_GPa": 2.5, "kinetic_energy_and_motion": "As 82%, Rh 18%"}, {"frequency_cm-1": 147, "symmetry": "B3u", "allowed_in": "infrared", "gruneisen_parameter": 3.9, "slope_cm-1_per_GPa": 3.3, "kinetic_energy_and_motion": "Rh 53%, As 47%; stretches Rh–As"}, {"frequency_cm-1": 153, "symmetry": "Ag", "allowed_in": "Raman", "gruneisen_parameter": 1.5, "slope_cm-1_per_GPa": 1.4, "kinetic_energy_and_motion": "Rh 54%, As 46%"}, {"frequency_cm-1": 167, "symmetry": "Ag", "allowed_in": "Raman", "gruneisen_parameter": 3.2, "slope_cm-1_per_GPa": 3.1, "kinetic_energy_and_motion": "As 77%, Rh 23%"}, {"frequency_cm-1": 177, "symmetry": "B2g", "allowed_in": "Raman", "gruneisen_parameter": 2.37, "slope_cm-1_per_GPa": 2.5, "kinetic_energy_and_motion": "Rh 98%"}, {"frequency_cm-1": 181, "symmetry": "Au", "allowed_in": "neither Raman nor infrared", "gruneisen_parameter": 1.77, "slope_cm-1_per_GPa": 1.9, "kinetic_energy_and_motion": "As 94%"}, {"frequency_cm-1": 183, "symmetry": "B2g", "allowed_in": "Raman", "gruneisen_parameter": 1.08, "slope_cm-1_per_GPa": 1.1, "kinetic_energy_and_motion": "As 58%, Rh 42%"}, {"frequency_cm-1": 186, "symmetry": "B1u", "allowed_in": "infrared", "gruneisen_parameter": 2.22, "slope_cm-1_per_GPa": 2.4, "kinetic_energy_and_motion": "Rh 84%, As 16%"}, {"frequency_cm-1": 192, "symmetry": "B1g", "allowed_in": "Raman", "gruneisen_parameter": 2.84, "slope_cm-1_per_GPa": 3.2, "kinetic_energy_and_motion": "As 68%, Rh 32%; stretches Rh–As"}, {"frequency_cm-1": 194, "symmetry": "B2u", "allowed_in": "infrared", "gruneisen_parameter": 2.38, "slope_cm-1_per_GPa": 2.7, "kinetic_energy_and_motion": "As 58%, Rh 42%; stretches Rh–As"}, {"frequency_cm-1": 196, "symmetry": "B3g", "allowed_in": "Raman", "gruneisen_parameter": 1.7, "slope_cm-1_per_GPa": 1.9, "kinetic_energy_and_motion": "As 83%, Rh 17%"}, {"frequency_cm-1": 206, "symmetry": "B2g", "allowed_in": "Raman", "gruneisen_parameter": 2.84, "slope_cm-1_per_GPa": 3.4, "kinetic_energy_and_motion": "As 57%, Rh 43%; stretches Rh–As"}, {"frequency_cm-1": 229, "symmetry": "Ag", "allowed_in": "Raman", "gruneisen_parameter": 1.53, "slope_cm-1_per_GPa": 2.0, "kinetic_energy_and_motion": "As 71%, Rh 29%; stretches Rh–As"}, {"frequency_cm-1": 253, "symmetry": "B1u", "allowed_in": "infrared", "gruneisen_parameter": 1.44, "slope_cm-1_per_GPa": 2.1, "kinetic_energy_and_motion": "As 60%, Rh 40%; stretches Rh–As"}, {"frequency_cm-1": 259, "symmetry": "B3u", "allowed_in": "infrared", "gruneisen_parameter": 1.32, "slope_cm-1_per_GPa": 2.0, "kinetic_energy_and_motion": "As 92%; stretches Rh–As"}, {"frequency_cm-1": 265, "symmetry": "B2g", "allowed_in": "Raman", "gruneisen_parameter": 1.39, "slope_cm-1_per_GPa": 2.1, "kinetic_energy_and_motion": "As 84%, Rh 16%; stretches Rh–As"}], "bulk_modulus_GPa": 171, "percent_change_of_axes_for_1_percent_of_volume": {"a": 0.28, "b": 0.32, "c": 0.39}}, "structure": {"cell": {"a": 5.674, "b": 3.614, "c": 6.091}, "sites": [["Rh", "4c", -0.0009, 0.25, 0.1953], ["As", "4c", 0.1968, 0.25, 0.5861]], "relaxed_in": "r²SCAN", "starting_structure": "a measured one from the Crystallography Open Database"}, "ground_state": {"method": "r²SCAN", "program": "dft", "energy_above_hull_meV_per_atom": 23, "magnetic_order": "none"}, "notes_on_the_results": {"notes": ["If it's really a metal, free electrons largely hide the infrared lines.", "A separate calculation of its harmonic spectrum, by frozen waves, found no imaginary mode at its own wavevectors."]}, "run_times": {"this_property": ["r²SCAN relaxation in a fixed cell, 6 runs (8 atoms, 672 k-points): from 10 s (1 step) to 18 s (4 steps) on 16 vCPUs (AMD EPYC), summing to 88 s.", "r²SCAN DFPT Γ-point phonons with their ground state, 3 runs (8 atoms, 672 k-points): 11 to 12 min each on 16 vCPUs (AMD EPYC), summing to 34 min.", "Together these used 9.4 vCPU-hours."]}}